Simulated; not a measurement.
{"formula": "TiCr2Ni9", "space_group": "P4/mmm", "property": "Bader charges", "method": {"name": "r²SCAN, with Bader's analysis of the density", "program": "our DFT code", "known_error": "In our tests on over 100 crystals, our DFT code's and VASP's mean charges of an element differed by 0.01 e in the median, and by about 0.3 e at most, in perchlorates, where our DFT code's match a calculation with all the electrons."}, "notes": ["Sites are numbered by element in the order of the structure's list, and are given only where an element's atoms differ by 0.05 e or more.", "A Bader charge is not an oxidation state: in a salt it's usually smaller, and in an alloy it also counts how the atoms share the space.", "Our own script averages the atoms' charges, and gives any maximum of the density on a bond between two like atoms of a non-metal or metalloid to those atoms.", "Electrons between the atoms, as in an electride, count as an atom's unless the density has a maximum there.", "The remaining notes are on the crystal's structure and ground state.", "r²SCAN puts the magnetic metals Cr, Fe and Co too low in energy beside many of their compounds, so one that has been made can seem unstable, most of all where that element is among its competing phases.", "r²SCAN can give a metal moments that are too large, or that the real one lacks, and can choose the wrong order."], "values": {"mean_charges_e": {"Ti": 1.45, "Cr": 0.84, "Ni": -0.35}, "charges_of_unlike_sites_e": {"Ni1": -0.47, "Ni2": -0.28, "Ni3": -0.29, "Ni4": -0.38}, "mean_basin_volumes_Å3": {"Ti": 8.7, "Cr": 9.8, "Ni": 11.7}}, "structure": {"cell": {"a": 3.543, "c": 10.643}, "sites": [["Ti", "1a", 0, 0, 0], ["Cr", "2g", 0, 0, 0.3364], ["Ni", "1c", 0.5, 0.5, 0], ["Ni", "2e", 0, 0.5, 0.5], ["Ni", "2h", 0.5, 0.5, 0.3336], ["Ni", "4i", 0, 0.5, 0.1684]], "relaxed_in": "r²SCAN", "starting_structure": "a calculated one from the Alexandria database"}, "ground_state": {"method": "r²SCAN", "program": "our DFT code", "energy_above_hull_meV_per_atom": 25, "magnetic_order": "ferromagnetic"}, "run_times": {"this_property": ["Our DFT code, r²SCAN single point with Bader charges (12 atoms, 784 k-points, spin-polarised): 58 s on 16 vCPUs (AMD EPYC)."]}}